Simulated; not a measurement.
{"material": "amorphous SiO₂", "defect": "Y in place of Si", "method": "These results are calculated by density functional theory, in the hybrid HSE06 unless a key names another functional. The film is modelled by 6 periodic cells, with no surface, which were chosen from 12 for a low energy, a wide gap and few dangling bonds. First the learned potential PET-MAD-S 1.6 quenched them from the melt at about 80 K/ps, with springs to keep hot anions from pairing. r²SCAN then aged each by keeping whichever of over 100 local disturbances lowered it, and r²SCAN+rVV10 relaxed it to zero stress. Plain r²SCAN then relaxed its atoms once more. Each site is a random Si atom of a cell. The film only relaxes about the defect, and isn't melted or annealed with it, so an impurity that was there during growth may be bonded otherwise. Our plane-wave PAW DFT code relaxed each charge at fixed volume and spin, first in r²SCAN (500 eV) from distorted starts and from the neighbouring charges' structures, and then in HSE06 (450 eV) from the best of those, at the k-point (¼, ¼, ¼), with Γ too for the band edges. Spin–orbit coupling and zero-point motion are left out. Charged cells have Kumagai and Oba's correction, and vertical levels that of Gake et al., both in our own code, with the film's dielectric constants from perturbation theory in r²SCAN, at Γ in one to three of its cells.", "known_error": "In our tests, mostly on vacancies, H and main-group guests in oxides and nitrides, a site's thermodynamic level in HSE06 moved by 0.05 eV in VASP at the same structures (root mean square), by 0.2 in a cell four times as large, and by 0.2 with 60% more starts, which moved a mean of six sites by 0.1. Most hardly moved, and a few by 1 eV or more. Those starts moved HSE06's vertical levels by 0.4 eV, and formation energies in both HSE06 and r²SCAN by 0.2, apart from two sites in Si₃N₄. Where we compared them, HSE06's gaps of such cells lay from about 1.5 eV under measured ones (SiO₂ and AlN) to about 1 over (Nb₂O₅), so whether a level near an edge is in a real film's gap isn't settled.", "check_against_measurements": "In HSE06, eleven vertical levels in amorphous oxides were 0.9 eV from measured absorption, photoemission and detrapping energies (root mean square), which misses our bar of 0.6, though an absorption also has the attraction that these leave out. The error in a change was 1.2 eV, against 2.1 for predicting none. HSE06's thermodynamic levels in two silicate glasses failed against redox potentials in melts: under 80% of pairs were in order, and changes were worse than predicting none. A melt compensates each charge and these cells don't, and the errors follow the defect's charge, by about 1 eV for each unit.", "warnings": ["Some of these results are doubtful; see the notes after them."], "definitions": "A level is the Fermi level at which two relaxed charges are equal in energy, whatever barrier lies between them. A vertical level keeps the atoms of its first charge, and has no attraction between electron and hole. Each method's edges are its own highest filled and lowest empty levels of the same cell with nothing added. They can be tail states, and they and the film's own traps can lie on the miscoordinated atoms that a fast quench leaves. U is the level at which a charge gains an electron less that at which it loses one. It is given only at sites where every carrier is on or beside the defect, and the spin on the Y changes in both steps with no bond between anions made or broken, so its mean needn't be the difference of the mean levels. A carrier counts as spread if under about half of it lies in a sphere of 15 atoms' volume. So small a cell can't hold a shallow, hydrogen-like state. A state with no unpaired electron is spin-restricted. Each method has its own state of each charge, which is the lowest that it found, except that one with a spread carrier has to be 0.7 eV lower to count, and one with a carrier trapped elsewhere 0.5 eV. Charges that weren't tried can be lower, as the film itself can trap further carriers. A bond is any contact within 0.45 Å of the covalent radii's sum that no third atom bridges at over 80°. Formation energies have the Fermi level at the method's own valence edge, and exchange atoms with hcp Y and Si. They leave out what the glass itself gained, where undoing the defect shows a gain. If the Y held all the change, its formal valence would be the charge plus 4. An atom's spin or share is that in its Voronoi cell.", "charges_tried": ["0", "−1"], "site": "2 of 6", "place_angstrom": [4.49, 1.52, 2.82], "bonds_of_the_Si_that_was_there_in_r2scan": "O at 1.58, O at 1.62, O at 1.62, O at 1.62 Å", "the_host_cells_atoms_by_number_of_bonds_in_r2scan": {"O": {"2": 72}, "Si": {"4": 36}}, "structure_before_relaxing_made_from_the_r2scan_host": {"lattice_angstrom": [[11.727, 0.015, -0.007], [0.015, 11.403, 0.171], [-0.007, 0.171, 11.573]], "positions_angstrom": {"O1": [3.82, 2.45, 1.67], "O2": [4.86, 1.62, 11.24], "O3": [5.85, 9.45, 1.54], "O4": [7.17, 10.68, 3.38], "O5": [0.85, 3.22, 7.81], "O6": [8.36, 8.76, 2.03], "O7": [6.43, 3.31, 5.99], "O8": [9.11, 4.17, 11.43], "O9": [11.18, 3.27, 10.03], "O10": [3.22, 9.47, 1.35], "O11": [8.32, 3.77, 4.19], "O12": [1.16, 5.36, 11.24], "O13": [7.91, 1.78, 7.53], "O14": [8.79, 6.46, 0.84], "O15": [11.63, 5.28, 2.88], "O16": [5.78, 6.83, 11.23], "O17": [3.09, 5.37, 9.44], "O18": [7.32, 2.04, 10.7], "O19": [3.64, 5.29, 0.4], "O20": [8.17, 5.28, 6.36], "O21": [9.35, 11.15, 6.89], "O22": [2.46, 0.52, 0.26], "O23": [4.16, 6.84, 4.23], "O24": [1.59, 3.27, 2.78], "O25": [9.71, 1.6, 11.51], "O26": [4.35, 0.02, 2.32], "O27": [10.11, 4.2, 7.78], "O28": [1.82, 3.36, 5.32], "O29": [9.74, 2.1, 5.67], "O30": [3.39, 2.97, 7.4], "O31": [10.5, 1.63, 8.13], "O32": [2.71, 7.66, 7.98], "O33": [7.91, 6.12, 9.99], "O34": [2.26, 5.29, 6.94], "O35": [10.15, 9.5, 11.03], "O36": [11.37, 3.28, 1.02], "O37": [10.45, 6.17, 10.46], "O38": [9.48, 6.71, 3.33], "O39": [6.07, 1.78, 3.05], "O40": [0.41, 8.67, 6.94], "O41": [2.91, 10.07, 10.35], "O42": [8.49, 11.21, 10.05], "O43": [2.39, 10.21, 7.74], "O44": [5.48, 5.63, 2.1], "O45": [10.49, 5.0, 5.21], "O46": [3.56, 0.79, 8.89], "O47": [9.61, 8.83, 5.98], "O48": [8.69, 1.38, 3.32], "O49": [3.83, 4.37, 3.79], "O50": [10.86, 8.05, 1.54], "O51": [5.88, 4.16, 11.47], "O52": [2.65, 8.63, 5.55], "O53": [0.72, 6.24, 8.84], "O54": [0.58, 7.9, 10.9], "O55": [0.8, 9.96, 0.5], "O56": [4.88, 9.89, 8.46], "O57": [7.2, 9.56, 7.13], "O58": [11.51, 7.32, 4.8], "O59": [6.25, 5.4, 4.52], "O60": [7.83, 11.16, 0.94], "O61": [7.63, 8.71, 10.56], "O62": [7.03, 0.81, 5.27], "O63": [10.34, 6.71, 7.13], "O64": [10.8, 2.86, 3.47], "O65": [5.33, 1.24, 7.14], "O66": [3.54, 1.84, 4.09], "O67": [5.32, 2.93, 9.14], "O68": [4.46, 9.29, 3.81], "O69": [5.12, 8.33, 6.26], "O70": [9.31, 9.15, 8.58], "O71": [6.15, 7.63, 8.66], "O72": [2.7, 3.19, 10.94], "Si73": [8.33, 0.85, 11.11], "Si74": [0.28, 6.41, 10.38], "Si75": [0.06, 3.68, 2.53], "Si76": [5.88, 2.74, 10.65], "Si77": [4.47, 9.85, 2.3], "Si78": [10.8, 6.07, 4.03], "Si79": [5.82, 8.86, 7.63], "Si80": [11.47, 8.79, 0.22], "Si81": [9.37, 1.3, 7.03], "Si82": [6.67, 1.8, 6.49], "Si83": [3.46, 10.57, 8.91], "Si84": [10.33, 3.1, 11.4], "Si85": [8.88, 9.63, 10.06], "Si86": [6.84, 7.34, 10.1], "Si87": [11.11, 3.1, 8.43], "Si88": [3.4, 1.83, 0.23], "Si89": [8.82, 9.66, 7.13], "Si90": [2.02, 8.8, 7.04], "Si91": [7.33, 9.98, 1.93], "Si92": [4.92, 5.55, 3.63], "Si93": [2.36, 10.31, 0.25], "Si94": [4.12, 8.26, 4.99], "Si95": [10.93, 7.91, 6.2], "Si96": [7.23, 0.81, 3.68], "Si97": [7.3, 4.45, 5.26], "Si98": [9.41, 2.56, 4.17], "Si99": [9.04, 5.75, 11.09], "Si100": [2.69, 3.24, 3.97], "Si101": [2.24, 6.15, 8.3], "Si102": [2.64, 4.81, 10.9], "Si103": [4.38, 2.0, 8.19], "Si104": [9.36, 7.51, 1.93], "Si105": [5.25, 5.38, 0.51], "Si106": [9.77, 5.28, 6.65], "Si107": [2.07, 3.68, 6.87], "Y108": [4.49, 1.52, 2.82]}}, "gap_in_hse06_ev": 7.51, "gap_in_r2scan_ev": 6.36, "levels": [{"charges": "0/−1", "above_valence_edge_in_hse06_ev": 2.82, "below_conduction_edge_in_hse06_ev": 4.69, "above_valence_edge_in_r2scan_ev": 1.99, "notes_on_hse06": ["Here the spin changes on the atoms beside the Y, and hardly on the Y itself."]}], "vertical_levels": [{"from_charge": "0", "to_charge": "−1", "above_valence_edge_in_hse06_ev": 5.16, "below_conduction_edge_in_hse06_ev": 2.35}, {"from_charge": "−1", "to_charge": "0", "above_valence_edge_in_hse06_ev": 1.15, "below_conduction_edge_in_hse06_ev": 6.36}], "states_in_hse06": [{"charge": "0", "unpaired_electrons": 1, "carriers": "on or beside the defect", "lowest_of_the_charges_tried_at_fermi_levels": "below 2.82 eV", "formation_energy_in_r2scan_ev": 2.41, "bonds_of_the_added_Y": "O at 2.02, O at 2.08, O at 2.29, O at 2.39, O at 2.46, O at 2.60, O at 2.90 Å", "atoms_with_most_spin": [{"atom": "O66", "spin": 0.81, "from_the_added_atom_angstrom": 2.4, "bonds": "Si at 1.67, Y at 2.39 Å"}, {"atom": "O28", "spin": 0.14, "from_the_added_atom_angstrom": 3.9, "bonds": "Si at 1.61, Si at 1.71 Å"}], "other_minima": [{"uncorrected_energy_over_this_in_hse06_ev": 0.62, "unpaired_electrons": 1}], "unpaired_electrons_tried_in_either_method": [1], "starts": {"HSE06": 3, "r²SCAN": 9}, "largest_force_ev_per_angstrom": 0.012, "relaxed_positions_of_atoms_that_moved_over_0.15_angstrom": {"O1": [3.37, 2.39, 2.17], "O2": [4.73, 1.89, 11.7], "O3": [5.83, 9.67, 1.59], "O4": [7.58, 10.48, 3.41], "O5": [0.97, 3.11, 7.63], "O6": [8.23, 8.64, 1.72], "O7": [6.34, 3.16, 5.75], "O8": [9.09, 4.15, 11.13], "O9": [11.34, 3.29, 9.97], "O10": [3.24, 9.64, 1.44], "O11": [8.49, 3.45, 4.31], "O12": [1.09, 5.55, 11.32], "O13": [8.1, 1.94, 7.26], "O14": [8.83, 6.28, 0.85], "O15": [11.28, 5.46, 2.7], "O18": [7.15, 2.03, 10.81], "O19": [3.6, 5.46, 0.47], "O20": [8.18, 5.05, 6.4], "O22": [2.38, 0.6, 0.37], "O23": [4.22, 6.49, 4.54], "O24": [1.54, 3.91, 2.61], "O25": [9.68, 1.66, 11.35], "O26": [4.42, -0.09, 2.97], "O27": [10.29, 4.17, 7.71], "O28": [1.96, 3.64, 5.12], "O29": [10.27, 2.11, 5.78], "O30": [3.51, 2.87, 7.19], "O34": [2.39, 5.24, 7.01], "O35": [10.13, 9.7, 11.02], "O36": [11.24, 3.38, 0.95], "O38": [9.33, 6.91, 3.34], "O39": [6.88, 1.62, 2.69], "O42": [8.36, 11.29, 9.99], "O48": [9.25, 1.02, 3.71], "O49": [4.14, 4.03, 3.76], "O51": [5.82, 4.3, 11.5], "O52": [2.7, 8.49, 5.61], "O54": [0.47, 8.04, 10.73], "O59": [6.5, 5.23, 4.34], "O62": [6.91, 0.76, 5.1], "O64": [11.01, 2.92, 3.43], "O65": [5.53, 1.23, 7.26], "O66": [2.72, 1.74, 4.29], "O67": [5.14, 2.87, 9.32], "O68": [4.48, 8.81, 3.67], "O72": [2.54, 3.32, 11.3], "Si75": [-0.04, 3.91, 2.39], "Si76": [5.74, 2.8, 10.83], "Si77": [4.48, 9.89, 2.47], "Si78": [10.64, 6.2, 3.98], "Si81": [9.59, 1.32, 7.01], "Si82": [6.77, 1.73, 6.4], "Si84": [10.34, 3.13, 11.25], "Si87": [11.27, 3.07, 8.37], "Si88": [3.21, 1.95, 0.62], "Si92": [5.04, 5.41, 3.67], "Si94": [4.15, 8.05, 5.03], "Si96": [7.7, 0.63, 3.61], "Si97": [7.42, 4.27, 5.2], "Si98": [9.77, 2.43, 4.28], "Si100": [2.62, 3.26, 3.6], "Si102": [2.55, 4.91, 11.06], "Si107": [2.19, 3.67, 6.71], "Y108": [5.02, 1.74, 3.61]}}, {"charge": "−1", "unpaired_electrons": 0, "lowest_of_the_charges_tried_at_fermi_levels": "above 2.82 eV", "formation_energy_in_r2scan_ev": 4.4, "correction_included_in_hse06_ev": 0.28, "bonds_of_the_added_Y": "O at 2.03, O at 2.08, O at 2.14, O at 2.15, O at 2.61, O at 2.97 Å", "unpaired_electrons_tried_in_either_method": [0], "starts": {"HSE06": 1, "r²SCAN": 7}, "largest_force_ev_per_angstrom": 0.007, "relaxed_positions_of_atoms_that_moved_over_0.15_angstrom": {"O1": [3.63, 2.6, 1.62], "O3": [5.9, 9.31, 1.6], "O4": [7.46, 10.55, 3.38], "O6": [8.41, 8.72, 1.87], "O11": [8.46, 3.5, 4.36], "O13": [7.94, 1.81, 7.32], "O15": [11.47, 5.36, 2.83], "O23": [4.25, 6.69, 4.34], "O24": [1.6, 3.58, 2.77], "O26": [4.58, -0.02, 2.31], "O28": [1.68, 3.72, 5.32], "O29": [10.13, 2.14, 5.89], "O31": [10.44, 1.65, 8.32], "O39": [6.96, 1.76, 2.63], "O48": [9.2, 1.01, 3.78], "O49": [3.99, 4.18, 3.84], "O59": [6.43, 5.28, 4.37], "O62": [6.86, 0.82, 5.06], "O64": [10.96, 2.88, 3.55], "O66": [3.1, 1.82, 4.32], "O68": [4.38, 9.14, 3.74], "Si82": [6.66, 1.75, 6.35], "Si96": [7.62, 0.71, 3.58], "Si98": [9.69, 2.43, 4.37], "Y108": [4.86, 1.83, 3.11]}}], "notes_on_the_results": {"warnings": ["HSE06 often shares a hole between two O in silica, as at five of our six sites of Al there, where spin resonance finds it on one."]}}